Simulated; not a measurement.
{"formula": "Ba3In2MoO9", "space_group": "P-3m1", "property": "large polarons", "method": {"name": "r²SCAN, by Fröhlich's model and Feynman's solution of it, from the band masses, the Born charges and the vibrations at Γ", "program": "dft", "known_error": "In our tests on six simple semiconductors and halides, the electrons' coupling lay within 20% of the value that follows from measurements in five (listed by Devreese, arXiv:cond-mat/0004497) and was half of it in CuCl (whose measured phonon we took from memory), and holes, edges of d or f bands and compounds of Pb, Bi or Po weren't tested."}, "notes": ["Spin–orbit coupling is left out. Where an edge is made of the levels of In, other than s levels, it can change that carrier's mass severalfold, and the other values change with the mass.", "Masses are in electron masses, at the polar phonons' energy from each band edge, and α is the Fröhlich coupling. The model leaves out short-range forces, which can trap a carrier whatever its α.", "The remaining notes are on the crystal's structure and ground state.", "The gap in r²SCAN is typically 20 to 30% too narrow, by our tests."], "caution": "Some of these results are doubtful; see the notes after them.", "structure": {"cell": {"a": 5.888, "c": 7.204}, "sites": [["Ba", "1a", 0, 0, 0], ["Ba", "2d", "1/3", "2/3", 0.3145], ["In", "2d", "1/3", "2/3", 0.8326], ["Mo", "1b", 0, 0, 0.5], ["O", "3e", 0.5, 0, 0], ["O", "6i", 0.1552, 0.8448, 0.6521]], "relaxed_in": "r²SCAN", "starting_structure": "a calculated one from the Materials Project"}, "values": {"electron_frohlich_coupling": null, "electron_polaron_binding_meV": null, "electron_polaron_mass_m_e": null, "hole_frohlich_coupling": 4.52, "hole_polaron_binding_meV": 294, "hole_polaron_mass_m_e": null, "mean_longitudinal_polar_phonon_meV": 61}, "ground_state": {"method": "r²SCAN", "program": "dft", "energy_above_hull_meV_per_atom": 8, "magnetic_order": "none"}, "notes_on_the_results": {"notes": ["ε∞ is 4.76 and ε₀ is 37.4, and 1/ε∞ − 1/ε₀, as a mean over directions, is 0.183. The longitudinal polar modes that screen most lie between 31 and 88 meV.", "Electrons, at L: the conductivity mass is 2.5, and α uses ⟨√m⟩² = 3.2. Summed over the polar modes, α is 4.96, and with a mean phonon of 61 meV the length √(ħ/2mω) is 4.4 Å. The polaron is bound by 325 meV, and its mass is 20. With the band's anisotropy, the coupling adds to the polaron's mass, to first order, as α = 7.37 would in a round band. By direction and band, the masses run from about 0.88 to 34 or more, so one mass stands for them only roughly. The polaron's mass is unsure, since at so strong a coupling it rises steeply with any error in α, and the carrier may trap itself. Many carriers would lie further from the edge than the band was followed, so the conductivity mass and the polaron's mass are rough. None of these numbers for the electrons counts as a value, since in r²SCAN another valley at M, or a flat stretch of the band, lies within 0.05 eV of their edge, and the model leaves that out.", "Holes, at Γ: the conductivity mass is 3.1, and α uses ⟨√m⟩² = 2.6, over 2 bands. Summed over the polar modes, α is 4.52, and with a mean phonon of 61 meV the length √(ħ/2mω) is 4.9 Å. The polaron is bound by 294 meV, and its mass is 16. With the band's anisotropy, the coupling adds to the polaron's mass, to first order, as α = 5.93 would in a round band. The bands' mixing, which is left out, would make the polaron heavier. By direction and band, the masses run from about 0.40 to 35 or more, so one mass stands for them only roughly. The polaron's mass counts as no value, since at so strong a coupling it rises steeply with any error in α, and the carrier may trap itself. Many carriers would lie further from the edge than the band was followed, so the conductivity mass and the polaron's mass are rough.", "Each band within 0.12 eV of an edge is calculated out to 0.4 Å⁻¹ from it, and interpolated smoothly between the calculated directions. The conductivity mass is from the carriers' mean squared speed in those bands, by Boltzmann's weights. Their kT is set to two fifths of the phonons' energy, so that a parabolic band's current would be carried at that energy.", "For the coupling and the range of masses, a band is taken as a parabola in each direction, which understates α and the polaron's mass where it flattens further out. Where it doesn't reach the phonons' energy, the parabola is fitted where it comes nearest to that, and is rough. In the coupling, a split-off band counts by its Boltzmann factor at 300 K, or is left out if it's over 0.04 eV away and flat in some direction. A polaron's mass is the conductivity mass times the factor that Feynman's whole solution gives for the ellipsoid that best fits its band.", "The lowest vibration at Γ, at 25 cm⁻¹, is too near zero to tell whether the crystal would distort.", "The remaining notes are on the crystal's structure and ground state.", "The crystal lies 8 meV per atom above another structure of this formula, one built by analogy with a form of Ba₃In₂WO₉, in space group Immm."]}, "run_times": {"this_property": ["r²SCAN DFPT Γ-point phonons, permittivity and Born charges with their ground state (15 atoms, 100 k-points, further k-points of its own for the field's response): 65 s on 16 vCPUs (Intel Xeon).", "r²SCAN single point with band energies (15 atoms, 4×4×4 k-mesh, bands at 98 k-points): 13 s on 16 vCPUs (Intel Xeon).", "r²SCAN single point with band energies, 4 runs (15 atoms, 4×4×4 k-mesh): from 12 s (bands at 6 k-points) to 26 s (bands at 56 k-points) on 4 vCPUs (Intel Xeon), summing to 63 s.", "Together these used 25 vCPU-minutes."]}}